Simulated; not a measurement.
{"formula": "KSb(NO3)F3", "space_group": "Pbca", "property": "spin–orbit splittings at the band edges", "method": {"name": "r²SCAN with spin–orbit coupling", "program": "dft", "known_error": "In our tests on 11 semiconductors with no atom heavier than tellurium, r²SCAN's split-off energies were typically 5% under the measured ones (in Carrier and Wei, arXiv:cond-mat/0403409), while its gaps are usually too narrow, and its spin splittings have had only one test against measurement (Sakano et al., arXiv:1205.3005)."}, "notes": ["The bands, and so the gap, were made self-consistent with spin–orbit coupling, with no atom moved.", "The crystal has an inversion, which with time reversal keeps every level twofold, so no band's spins are split.", "Coordinates of k are in the reciprocal axes of the conventional cell.", "The remaining notes are on the crystal's structure and ground state.", "The gap in r²SCAN is typically 20 to 30% too narrow, by our tests."], "structure": {"cell": {"a": 7.867, "b": 18.039, "c": 7.859}, "sites": [["K", "8c", 0.0758, 0.1848, 0.0761], ["Sb", "8c", 0.0738, 0.1071, 0.5503], ["N", "8c", 0.1295, 0.0045, 0.1426], ["O", "8c", 0.0238, 0.0395, 0.2286], ["O", "8c", 0.1508, 0.5647, 0.6721], ["O", "8c", 0.2123, 0.0346, 0.0277], ["F", "8c", 0.0829, 0.6843, 0.039], ["F", "8c", 0.1229, 0.1795, 0.7286], ["F", "8c", 0.2373, 0.1577, 0.4034]], "relaxed_in": "r²SCAN", "starting_structure": "a measured one from the Crystallography Open Database"}, "values": {"r²SCAN_gap_without_the_coupling_eV": 3.71, "r²SCAN_gap_with_the_coupling_eV": 3.71, "valence_top_at": "Γ", "conduction_bottom_at": "zone-boundary point k = (0.5, 0, 0)", "valence_spin_splitting_meV": 0, "valence_spin_splitting_coefficient_α_eV_Å": 0, "conduction_spin_splitting_meV": 0, "conduction_spin_splitting_coefficient_α_eV_Å": 0}, "ground_state": {"method": "r²SCAN", "program": "dft", "energy_above_hull_meV_per_atom": 115, "magnetic_order": "none"}, "notes_on_the_results": {"notes": ["Without the coupling, neither edge is a threefold level that lies clear of the other bands, so no split-off energy is given."]}, "run_times": {"this_property": ["r²SCAN+SOC single point with band energies (72 atoms, 8 k-points, with a search for the band edges over many further k-points): 60 s on 16 vCPUs (AMD EPYC)."]}}